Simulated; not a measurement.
{"formula": "Li2PdBr6", "space_group": "P-31m", "property": "refractive index and optical absorption", "method": {"name": "r²SCAN+rVV10 by independent particles, moved to HSE06's gap, without excitons, local fields, phonons or spin–orbit coupling", "program": "dft", "known_error": "In our tests on 54 crystals with direct gaps over 1.2 eV, it missed the refractive index measured below the gap by 3% on average, while Abbe numbers were about a quarter too high, and absorption near the edge was often only half the measured."}, "notes": ["Local fields would lower the index and the absorption most for light polarised perpendicular to its layers. In our tests on four layered semiconductors, that index less the one within the layers was 0.2 to 0.6 too high, so a large birefringence may be half the real one, and a small one many times too small or of the wrong sign.", "The onsets share the error of HSE06's gap. In our tests on nine compounds of Pd, Pt or Ir without moments, none an oxide, fluoride or chloride, HSE06 missed the measured gap by 0.3 eV on average, either way.", "The remaining notes are on the crystal's structure and ground state.", "In our tests on compounds of Rh, Ir, Pd, Pt or Au with oxygen or a halogen, the gap in r²SCAN+rVV10 was typically 30 to 50% narrower than HSE06's, which may itself be too wide."], "caution": "Some of these results are doubtful; see the notes after them.", "values": {"refractive_index_at_long_wavelengths": 2.39, "electronic_permittivity": 5.73, "refractive_index_at_589_nm": 3.11, "refractive_index_at_589_nm_by_polarisation": {"across c": 3.23, "along c": 2.85}, "birefringence_at_long_wavelengths": 0.136, "birefringence_at_589_nm": 0.382, "abbe_number": null, "onset_of_direct_absorption_at_1_per_μm_eV": 2.19, "onset_above_band_gap_eV": 0.18, "onset_of_direct_absorption_at_10_per_μm_eV": 2.24, "direct_absorption_at_589_nm_per_μm": 0, "efficiency_of_an_ideal_solar_cell_0.5_μm_thick_by_direct_absorption_percent": 17.2}, "structure": {"cell": {"a": 6.479, "c": 6.248}, "sites": [["Li", "2c", "1/3", "2/3", 0], ["Pd", "1a", 0, 0, 0], ["Br", "6k", 0.3119, 0, 0.2327]], "relaxed_in": "r²SCAN+rVV10", "starting_structure": "a calculated one, made by putting other elements into a structure from the Materials Project or the Crystallography Open Database and relaxing it with the learned potential PET-OMat"}, "ground_state": {"method": "r²SCAN+rVV10", "program": "dft", "energy_above_hull_meV_per_atom": 0, "magnetic_order": "none"}, "notes_on_the_results": {"notes": ["Every transition is moved up by 0.79 eV, which makes the least direct gap 2.14 eV, as in HSE06. The band gap in HSE06 is 2.01 eV, and without phonons nothing is absorbed between the two.", "The transition across r²SCAN+rVV10's least direct gap, at M, is forbidden or nearly so: its Kane energy 2|p|²/m is under 0.01 eV. The first transition at that point whose mean Kane energy is 1 eV or more lies 0.67 eV higher. But absorption is strong just above that gap, so the transition across the least direct gap doesn't describe the edge.", "The polarisations' onsets lie close together: their spread, from where one reaches 1 per μm to where all do, is 0.02 eV.", "Up to 9 eV, the mean ε₂, smoothed by 0.1 eV, has peaks of 8.5 at 2.9 eV and 7.5 at 4.7 eV.", "The mean index rises by 0.2458 from 656 to 486 nm, for an Abbe number of 8.6, which doesn't count, since the crystal absorbs at or near those wavelengths.", "Sunlight (AM1.5G) offers 14.4 mA/cm² above the band gap of 2.01 eV, of which a film 500 nm thick on a mirror, with no reflection at its front, absorbs 11.0 by direct transitions. With only the radiative loss of a perfect absorber with that gap, a film's efficiency would be 17.2%.", "Spin–orbit coupling, which is left out, narrows the band gap by 0.10 eV, and may move the onsets by as much. The absorption at 589 nm could then be much stronger."]}, "run_times": {"this_property": ["HSE06 single point with band energies (9 atoms, 81 k-points, bands at 6 k-points): 22 s on 16 vCPUs (AMD EPYC).", "r²SCAN+rVV10 single point with independent-particle optics (9 atoms, 81 k-points, 80 bands, k·p interpolation between the k-points): 26 s on 4 vCPUs (AMD EPYC).", "r²SCAN+rVV10 single point with independent-particle optics (9 atoms, 81 k-points, 1 k-point for the optics, 19 empty bands): 13 s on 4 vCPUs (AMD EPYC).", "Together these used 8.5 vCPU-minutes."]}}